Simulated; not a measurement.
{"formula": "ZrVFe", "space_group": "Imma", "property": "magnetic ground state among collinear orders", "method": {"name": "r²SCAN", "program": "dft", "known_error": "On metals of V to Ni other than oxides and halides in our tests, it told rightly whether a magnet has a net moment or is an antiferromagnet in 82 of 96, made strong magnets' net moments 14% too large on average, and gave moments to 13 of 22 that have no magnetic order. Its competing phases and elements may have used one too. Put on one zero, their energies agreed within 0.13 meV per atom in nine of ten, but about one magnetic run in fifty ended in another state."}, "notes": ["The moments are spins alone, and a site's is that within a sphere whose radius is about 0.4 of its atom's shortest bond.", "The polarisation is averaged over about 0.1 eV.", "Moments that are too large can reverse the polarisation's sign, as they do in iron.", "In our tests r²SCAN made most magnetic metals' net moments too large, a few by over half. A weak moment can be several times too large, and even a large one may not be real."], "caution": "Some of these results are doubtful; see the notes after them.", "structure": {"cell": {"a": 5.201, "b": 5.107, "c": 7.137}, "sites": [["Zr", "4e", 0, 0.25, 0.6272], ["V", "4c", 0.25, 0.25, 0.25], ["Fe", "4a", 0, 0, 0]], "relaxed_in": "r²SCAN", "starting_structure": "a calculated one from the Alexandria database"}, "values": {"magnetic_order": "ferrimagnetic", "kind_of_order_is_decided_in_this_method": false, "net_moment_μB_per_formula_unit": 0.46, "magnetisation_T": 0.11, "site_moments_μB": {"Zr": -0.19, "V": -1.11, "Fe": 2.26}, "spin_polarisation_at_fermi_level_percent": 22, "list_of_orders": [{"order": "the ground state's order (spins opposed in all of the Fe–V pairs at 2.55 Å, none of the Fe–Fe pairs at 2.55 Å and none at 4.42 Å)", "energy_meV_per_magnetic_atom": 0}, {"order": "spins opposed in all of the Fe–V pairs at 2.55 Å, none of the Fe–Fe pairs at 2.55 Å and half at 4.42 Å (1.3 μB on only half of the V)", "energy_meV_per_magnetic_atom": 2.5}, {"order": "spins opposed in none of the Fe–Fe pairs at 2.55 Å and all at 4.42 Å (no moment on V)", "energy_meV_per_magnetic_atom": 28}]}, "ground_state": {"method": "r²SCAN", "program": "dft", "energy_above_hull_meV_per_atom": 0}, "notes_on_the_results": {"notes": ["By their coarse meshes of k-points, the list's energies can be several meV off.", "The magnetic order is undecided, since the lowest states are too close to rank with confidence. One of them has opposed spins and no net moment, and the values are for another. Spins are opposed in all of the Fe–V pairs at 2.55 Å and in none of the Fe–Fe pairs at 2.55 Å.", "This is the lowest state found from 18 collinear starts. The list's distances and energies, per V or Fe atom, are from rougher runs with fewer k-points, on the structure relaxed from parallel spins. Some spins of a parallel start turned over by themselves, so there is no relaxed parallel state to compare with. The list leaves out further states, from +95 up."]}}